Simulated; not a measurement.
{"formula": "Ca3Ta3VN8", "space_group": "R-3m", "property": "optical response and colour of a metal", "method": {"name": "r²SCAN", "program": "dft", "known_error": "In our tests on 21 metals, its reflectance near 633 nm missed the measured one by 4 percentage points in the median, but by 19 to 28 in copper, TiN and AuAl₂, and in an earlier test by 38 in VN."}, "notes": ["The spectrum is that of independent particles, without local fields or spin–orbit coupling. The free electrons' damping isn't calculated, but taken as 0.1 eV. The transitions between bands are smeared by 0.1 eV, and their lifetimes, which would smooth peaks and dips, are left out.", "A reflectance is a flat surface's at normal incidence, and the colour is that of its mirror reflection in daylight. They and ε are means over polarisations. The film is free-standing and has that mean ε, and the sunlight is AM1.5G. The sphere is far smaller than the wavelength, and a value for a range is a mean over photon energy.", "These are the figures of the magnetic order that is given, and can change much with that order. The plasma energy and colour can be far off if the moments are false. Its magnetic order, with its orbitals, has less symmetry than the structure, and so adds to any difference between polarisations. Domains, or warmth, would average that part out.", "The lowest plasmon is taken as the first energy at which ε₁ rises through zero with an ε₂ under 2, or under 5 if that zero is sharp. The strongest peak of energy loss can lie far higher. Over 8 eV ε₁ often grazes zero, so the plasmon can be many eV wide, and another zero could have counted. Its energy hasn't been tested against measurement.", "The remaining notes are on the crystal's structure and ground state.", "r²SCAN can give a metal moments that are too large, or that the real one lacks, and can choose the wrong order."], "caution": "The crystal's structure or ground state is in some doubt; see the notes after the results.", "values": {"unscreened_plasma_energy_of_free_electrons_eV": 2.45, "polarisation_of_plasmon_and_onset": "across c", "lowest_plasmon_eV": 13.81, "interband_onset_eV": null, "reflectance_percent": {"450 nm": 31, "550 nm": 28, "633 nm": 25, "650 nm": 25}, "permittivity_at_633_nm": {"ε1": 8.0, "ε2": 3.2}, "interband_ε2": {"0.5 eV": 14, "0.75 eV": 6.3, "1 eV": 2.6, "1.25 eV": 2.1, "1.5 eV": 1.8, "2 eV": 3.2, "3 eV": 7.2, "5 eV": 4.9}, "colour_CIELAB": {"L*": 59, "a*": -2, "b*": -5, "C*": 6}, "sunlight_absorbed_by_an_opaque_piece_percent": 71, "daylight_through_a_10_nm_film_percent": 59, "width_of_hyperbolic_range_eV": null, "absorption_of_a_small_sphere_in_water_um2_per_um3": {"400 to 700 nm": 7.4, "700 to 1350 nm": 6.8}, "mean_interband_ε2_from_800_to_2500_nm": 4.4}, "structure": {"cell": {"a": 6.206, "c": 16.7}, "sites": [["Ca", "9d", 0.5, 0, 0.5], ["Ta", "9e", 0.5, 0, 0], ["V", "3a", 0, 0, 0], ["N", "6c", 0, 0, 0.2622], ["N", "18h", 0.166, 0.834, 0.0656]], "relaxed_in": "r²SCAN", "starting_structure": "a calculated one from the Alexandria database"}, "ground_state": {"method": "r²SCAN", "program": "dft", "energy_above_hull_meV_per_atom": 81, "magnetic_order": "ferromagnetic", "kind_of_order_is_decided_in_this_method": false}, "notes_on_the_results": {"notes": ["The free electrons' plasma energy is 2.45 eV (2.6 across c and 2.1 along c). The plasmon is given for light polarised across c, where the crystal conducts best. That polarisation's ε₁ first rises through zero at 0.97 eV, but with an ε₂ of 3.7 that is too damped to count as a plasmon. With such a loss a zero counts only if its width is under a fifth of its energy, and this one's width is 0.23 eV, which depends on the assumed damping. The lowest zero that is sharp, or has little loss, is the plasmon at 13.81 eV. By axis, the lowest plasmons are: none under 8 eV (a zero at 0.97 eV is too damped) across c and 1.03 eV along c.", "Up to 8 eV, the mean ε₂ of the transitions between bands has local peaks of 8.3 at 3.3 eV and 6.2 at 5.7 eV. For light polarised across c, the ε₂ of the transitions between bands is already over 1 at 0.3 eV, the lowest energy that is looked at, so no onset is given. A clear window, in which it stays under 1 just above the plasmon, is looked for only where the plasmon lies under 5 eV.", "At 633 nm, depending on the polarisation, it reflects 28% across c and 19% along c, a contrast of 9 points.", "Between 0.5 and 5 eV, a small sphere of it in water absorbs with its most prominent peak at 0.91 eV, where its cross-section for each volume is 25 μm² per μm³ and ε is −2.5 + 2.7i for the polarisation that absorbs most. The sphere's plasmon needs ε₁ near −3.5 and a small ε₂.", "From 0.97 eV to 1.03 eV, ε₁ is negative for one polarisation and positive for another. But to count as hyperbolic it has to be larger in size than ε₂ in both, and no such range is 0.05 eV wide. Within that stretch it comes nearest at 0.99 eV, where ε is 0.60 + 3.7i across c and −0.73 + 2.1i along c.", "The order of its spins splits polarisations that the structure makes alike, so its contrast between polarisations and any hyperbolic range may owe something to that order, and aren't given as values.", "The remaining notes are on the crystal's structure and ground state.", "The magnetic order is undecided, since the lowest states are too close to rank with confidence.", "A distortion to a lower symmetry shifts atoms by up to 0.02 Å, which is averaged out in the structure that is given.", "Without a U, r²SCAN may turn an insulating nitride with moments into a metal: in our tests HSE06 opened a gap of over 0.3 eV in 12 of 40 such metals."]}, "run_times": {"this_property": ["r²SCAN single point with independent-particle optics (15 atoms, 8×8×8 k-mesh, 159 bands, k·p interpolation between the k-points, spin-polarised): 2.0 min on 16 vCPUs (AMD EPYC)."]}}